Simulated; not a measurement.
{"reaction": "IrCl(PF3)2 + SiH4 → IrH(PF3)2 + SiH3Cl", "what": "Exchange of Cl in chlorobis(trifluorophosphine)iridium with SiH4, giving the hydride and SiH3–Cl, in the gas", "ligands": {"PF3": "trifluorophosphine"}, "about": "Each species is calculated as one uncharged molecule in vacuum, in its lowest form found, whatever its form in a real solid, liquid or vapour. Molecules are chosen to fill series, and some have never been made.", "series": ["Exchange of Cl in IrCl(PF3)2 with a co-reactant, in the gas"], "method": {"program": "The DFT code, in Gaussian basis sets, with all electrons and scalar relativity (X2C).", "structures": "Shapes, conformers and spins were searched with the learned potential OrbMol-v2. The lowest few of each spin were then relaxed in PBE0-D3(BJ), which also gave the harmonic vibrations. That used x2c-TZVPPall on C and H, and the energies' basis on other atoms.", "energies": "Single points on those structures, each with a search for lower electronic states, in x2c-TZVPPall (quadruple zeta from K on) with added diffuse functions, and with no counterpoise correction. Open shells are unrestricted, and so is a singlet where that lowers it. Each species has the spin that is lowest in ωB97M-V, which is the main method. ωB97M(2) is a double hybrid. Its second-order term can fail badly for a partly filled d shell, above all in the first row.", "CCSD(T)": "On restricted Hartree–Fock orbitals, in x2c-TZVPPall, plus MP2's change on going to x2c-QZVPPall with added diffuse functions. Hf to Hg instead have cc-pwCVTZ-PP and cc-pwCVQZ-PP, with core potentials. The valence is correlated, with any shells just under it, and the rest is frozen. It isn't extrapolated to a complete basis.", "thermal_terms": "An ideal gas at 1 bar, of rigid rotors with PBE0-D3(BJ)'s unscaled harmonic vibrations. The entropy of modes under about 100 cm⁻¹ is damped by Grimme's formula. Only one conformer counts, so entropies and free energies of floppy molecules are rough. All the methods share these terms, and the spin–orbit shift.", "charges_and_bond_orders": "Intrinsic charges and spin populations come from the DFT code's own form of intrinsic atomic orbitals, and bond orders are Wiberg–Mayer indices in similar orbitals.", "spin_orbit_coupling": "Its shift is that of self-consistent two-component PBE0, in a triple-zeta basis with spin–orbit core potentials on heavy atoms. A light degenerate radical has its first-order lowering instead, and a free F, Cl or Br atom has its hydride's shift plus that lowering (an atom's from the DFT code's built-in PBE atom)."}, "check_against_measurements": "This reaction counts as unchecked, as the check had too few cases like it. On 30 measured exchange enthalpies (nearly all the mean, per ligand, of replacing all of a centre's halides, methyls or hydrides with HF or water), ωB97M-V is off by a mean of 5 kJ/mol (11%), and passes the marks that were set beforehand.", "check_of_the_search": "Of 139 random reactions that were searched again, with 2.5 times the effort and other random starts, 0 of 263 species and 2 of 32 saddles came out over 4 kJ/mol lower. The largest fall in a barrier was 41 kJ/mol (13%). The reaction enthalpies moved by a mean of 0.1 kJ/mol (0.04%). That leaves out 1 whose repeat hadn't ended.", "products_less_reactants": {"enthalpy_at_298_K_kJ_per_mol": {"ωB97M-V": 35.3, "PBE0-D3(BJ)": 42.1, "r²SCAN-D4": 53.5, "ωB97M(2)": 51.1, "CCSD(T)": 48.1}, "agreement": "The 5 values agree on its sign. They span 18 kJ/mol, or 52% of ωB97M-V's.", "its_parts_kJ_per_mol": {"ωB97M-V electronic energy": 37.5, "spin–orbit shift": -2.5, "PBE0-D3(BJ) zero-point energy": 1.7, "heating to 298 K": -1.5}, "PBE0-D3(BJ)_entropy_at_298_K_J_per_mol_K": 33, "ωB97M-V_Gibbs_energy_at_1_bar_kJ_per_mol": {"298 K": 25, "500 K": 18, "700 K": 10}, "D3(BJ)_dispersion's_part_of_PBE0's_value_kJ_per_mol": 5.3}, "barrier": {"path": "One step, in the reactant's spin, in which one molecule of silane passes a hydrogen to the centre and takes the ligand, through a four-membered ring. No other mechanism was searched, and one may be faster. Oxidative addition followed by reductive elimination, a common path on a centre with d electrons to spare, wasn't searched.", "no_result": "In 48 tries the learned potential OrbMol-v2 found no saddle point that joins these reactants and products. That doesn't show that there is none."}, "species": [{"species": "IrCl(PF3)2", "name": "chlorobis(trifluorophosphine)iridium", "formula": "ClF6IrP2", "spin": "singlet", "spins_tried": ["singlet", "triplet"], "starts_relaxed": {"by the learned potential": 22, "by DFT, until clearly higher": 6}, "in_PBE0-D3(BJ)": {"bonds_to_the_centre": [{"ligand": "Cl", "count": 1, "distances_Å": {"Ir–Cl": 2.208}, "bond_order": 0.59, "relaxed_force_constant_N_per_m": 278, "ligand's_intrinsic_charge_e": -0.47}, {"ligand": "PF3", "count": 2, "distances_Å": {"Ir–P": 2.099}, "bond_order": 1.07, "relaxed_force_constant_N_per_m": 329, "ligand's_intrinsic_charge_e": 0.26}], "angles_degrees": {"Cl–Ir–P": [137], "P–Ir–P": [86]}, "centre's_charge_e": {"intrinsic": -0.05, "Bader": 0.03}, "dipole_moment_D": 1.63, "highest_filled_level_eV": -7.64, "orbital_gap_eV": 4.42, "zero_point_energy_kJ_per_mol": 62.5, "entropy_at_298_K_J_per_mol_K": 461, "strongest_harmonic_infrared_bands_[cm⁻¹,km/mol]": [[552, 151], [892, 364], [917, 279], [926, 260], [967, 515]], "atoms_Å": "Ir 0.000 0.000 0.000; Cl 1.589 0.284 1.507; F -0.534 -0.044 -3.151; P -0.502 0.821 -1.865; F 0.483 1.919 -2.338; F -1.835 1.584 -2.083; F -3.122 -0.607 -0.315; P -1.698 -1.214 -0.222; F -1.820 -2.233 -1.384; F -1.924 -2.178 0.970"}}, {"species": "SiH4", "name": "silane", "formula": "H4Si", "smiles": "[SiH4]", "spin": "singlet"}, {"species": "IrH(PF3)2", "name": "hydridobis(trifluorophosphine)iridium", "formula": "HF6IrP2", "spin": "singlet", "spins_tried": ["singlet", "triplet"], "starts_relaxed": {"by the learned potential": 22, "by DFT, until clearly higher": 4}, "in_PBE0-D3(BJ)": {"bonds_to_the_centre": [{"ligand": "H", "count": 1, "distances_Å": {"Ir–H": 1.534}, "bond_order": 0.91, "relaxed_force_constant_N_per_m": 351, "ligand's_intrinsic_charge_e": 0.01}, {"ligand": "PF3", "count": 2, "distances_Å": {"Ir–P": 2.169}, "bond_order": 0.85, "relaxed_force_constant_N_per_m": 254, "ligand's_intrinsic_charge_e": 0.11}], "angles_degrees": {"H–Ir–P": [85], "P–Ir–P": [143]}, "centre's_charge_e": {"intrinsic": -0.22, "Bader": -0.1}, "dipole_moment_D": 1.45, "highest_filled_level_eV": -7.28, "orbital_gap_eV": 4.29, "zero_point_energy_kJ_per_mol": 77.0, "entropy_at_298_K_J_per_mol_K": 448, "strongest_harmonic_infrared_bands_[cm⁻¹,km/mol]": [[508, 278], [867, 1095], [881, 183], [902, 251], [937, 184]], "atoms_Å": "Ir 0.000 0.000 0.000; H 0.200 1.505 -0.218; F -2.955 1.218 0.956; P -1.584 0.584 1.361; F -1.165 1.682 2.380; F -2.124 -0.476 2.373; F 2.969 0.072 -1.519; P 2.155 -0.140 -0.201; F 2.935 0.888 0.667; F 2.865 -1.441 0.288"}}, {"species": "SiH3Cl", "name": "chlorosilane", "formula": "H3ClSi", "spin": "singlet", "starts_relaxed": {"by the learned potential": 16, "by DFT, until clearly higher": 3}, "in_PBE0-D3(BJ)": {"bonds_to_the_centre": [{"ligand": "H", "count": 3, "distances_Å": {"Si–H": 1.48}, "bond_order": 0.94, "relaxed_force_constant_N_per_m": 290, "ligand's_intrinsic_charge_e": -0.12}, {"ligand": "Cl", "count": 1, "distances_Å": {"Si–Cl": 2.055}, "bond_order": 0.91, "relaxed_force_constant_N_per_m": 284, "ligand's_intrinsic_charge_e": -0.34}], "angles_degrees": {"Cl–Si–H": [108], "H–Si–H": [110]}, "centre's_charge_e": {"intrinsic": 0.7, "Bader": 2.76}, "dipole_moment_D": 1.29, "highest_filled_level_eV": -9.04, "orbital_gap_eV": 8.58, "zero_point_energy_kJ_per_mol": 68.4, "entropy_at_298_K_J_per_mol_K": 251, "strongest_harmonic_infrared_bands_[cm⁻¹,km/mol]": [[548, 68], [654, 44], [940, 341], [2242, 52], [2255, 182]], "atoms_Å": "Si 0.000 0.000 0.000; H 1.077 -0.801 -0.624; H 0.398 1.422 0.091; H -0.330 -0.532 1.341; Cl -1.676 -0.131 -1.182"}}], "run_times": ["search over shapes, conformers and spins, with the learned potential OrbMol-v2, 4 runs (5 to 10 atoms): 10 to 40 s each on 4 vCPUs (AMD EPYC).", "PBE0-D3(BJ) relaxations and vibrations, in the DFT code, 2 runs (10 atoms): 722 to 1,160 s each on 8 vCPUs (AMD EPYC).", "single points in four functionals, with PBE0's charges and bond orders, in the DFT code, 2 runs (10 atoms): 200 to 231 s each on 8 vCPUs (AMD EPYC).", "PBE0-D3(BJ) relaxations and vibrations, in the DFT code, 2 runs (5 atoms): 10 to 22 s each on 4 vCPUs (AMD EPYC).", "single points in four functionals, with PBE0's charges and bond orders, in the DFT code, 2 runs (5 atoms): 12 s each on 4 vCPUs (AMD EPYC).", "PBE0 single points without and with spin–orbit coupling, in the DFT code (10 atoms): 16 s on 8 vCPUs (AMD EPYC).", "CCSD(T) in a triple-zeta basis, and MP2 in a quadruple-zeta one, in the DFT code, 2 runs (10 atoms): 434 to 518 s each on 16 vCPUs (AMD EPYC).", "PBE0 single points without and with spin–orbit coupling, in the DFT code, 3 runs (5 to 10 atoms): 2 to 20 s each on 4 vCPUs (AMD EPYC).", "CCSD(T) in a triple-zeta basis, and MP2 in a quadruple-zeta one, in the DFT code, 2 runs (5 atoms): 5 to 6 s each on 4 vCPUs (AMD EPYC).", "search for the saddle point, with the learned potential OrbMol-v2 (15 atoms): 431 s on 4 vCPUs (AMD EPYC)."]}